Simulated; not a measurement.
{"series": "Quadrupole couplings: oxygen vacancies in amorphous In–Ga–Zn oxides with In:Ga = 1:1", "what_changes": "Zn's share of the cations, and the rate of cooling where the members' names differ in it", "about": "These values are gathered from the members' own records, and the series may have further members that aren't given here. A pair of members is compared in the methods that have both. The methods disagree on it if two put it in opposite orders, each by more than any stated margin, and it's otherwise too close to tell if one is within that margin. Signs are counted likewise. A percentage is null where the mean size is within the margin. Agreement between methods doesn't show that they're right.", "quantities": [{"quantity": "the mean over a film of the size of ¹¹⁵In's C_Q at a metal with a share of the trapped electrons at charge 0, in MHz", "methods_and_checks": ["Plane-wave PAW DFT in VASP 6.6.1, with the potentials In_d, Ga_d_GW, Zn, O and H, at 450 eV, in a periodic amorphous cell of about 72 metal atoms, made self-consistent at the one k-point (¼, ¼, ¼). Each run begins with a rough one in PBEsol, which in a charged cell gives a BRMIX warning, as it starts from neutral atoms. Every run is a single point at a structure that r²SCAN relaxed in our DFT code, in a cell that a learned potential had quenched. A defect's structure is a minimum from a search about one site. It needn't be the lowest there, nor its charge the stable one. The cell has one defect for about 100 O, and a uniform background cancels any charge. Its O are matched to the perfect film's by the least movement, which also names any vacant site, and a distance from the defect is from the nearest of that site and its H. r²SCAN and LAK are meta-GGAs, and HSE06 is a screened hybrid. A quadrupole coupling, as NMR sees it, is C_Q = eQV_zz/h, where V_zz is the largest principal value in size of the electric field gradient at the nucleus, with the atoms at rest and no spin. η is that tensor's asymmetry, from 0 to 1, and near 1 the sign of C_Q means little. Q is 2.85783 for ²H, −25.58 for ¹⁷O, 772 for ¹¹⁵In, 107 for ⁷¹Ga and 122 for ⁶⁷Zn, in mb (Pyykkö, Mol. Phys. 116, 1328, 2018), the last good to 8%. The cores are frozen, so their polarisation is left out. The atoms described are any H, any hydroxyl's O, the nearest metal to any H on metal and, where electrons are trapped, the nearby metal or pair of metals whose spheres gain most s electrons in r²SCAN. Beside an H, those must also match the metals that hold the electrons in our DFT code. If that leaves no O or no metal, the most changed one is added, which is that within 4 Å whose 1s level the defect moves most, up or down. In, Ga and Zn count as bonded to O within 2.65, 2.35 and 2.5 Å, and to H within 2.45, 2.2 and 2.25, and H to O within 1.3. Against PySCF's r²SCAN with all electrons in 11 small molecules, the gradients at In, Ga and Zn were on average 10 to 12% too small with the usual potentials, and 2 to 4% with semicore ones, which free the next s and p shells. With either they were about 4% too small at O, and 3% too large at H. In four cells of amorphous InGaZnO₄, semicore potentials raised In's by 10%, Ga's by 9% and Zn's by 4%. No value here is corrected for that. In five defects' cells with the usual potentials, a cutoff of 600 eV or four k-points moved an element's in r²SCAN by under 1% on average. No larger cell was tried, and no second code has repeated a film. Against seven measured couplings of Zn, Ga and O in crystalline oxides and hydroxides, r²SCAN's median miss was 20%, which misses our bar of 15%, LAK's 20% and HSE06's 18%. r²SCAN's were 20 to 26% too small at three Ga, 43% at the one Zn, and up to 17% too large at three O. With semicore potentials, which we tried afterwards, its median miss was 18%. We found none at In or H, or in a film. Sites with no such form, which can be most of them, give no value. Two sites that lead to one form count once, and a quantity is over those that have it in all its methods. The methods share their atoms, so they can agree on a difference that is only the sample's scatter."], "members": [{"member": "In:Ga:Zn = 1:1:0, cooled at 10 K/ps", "note": "Over 30 values, with a standard error of about 16. In 1, the form is shallow in r²SCAN, and may ionise in a larger cell. In 4, the form leaves a lasting rearrangement of the film. In 1, the form relaxes to another structure in HSE06.", "r²SCAN": 255.0, "LAK": 260.0, "HSE06": 271.0}, {"member": "In:Ga:Zn = 1:1:1, cooled at 10 K/ps", "note": "Over 50 values, with a standard error of about 14. In 3, the form is shallow in r²SCAN, and may ionise in a larger cell. In 3, the form leaves a lasting rearrangement of the film.", "r²SCAN": 247.0, "LAK": 254.0, "HSE06": 264.0}, {"member": "In:Ga:Zn = 1:1:2, cooled at 30 K/ps", "note": "Over 17 values, with a standard error of about 25. In 1, the form relaxes to another structure in HSE06. In 1, the form is shallow in r²SCAN, and may ionise in a larger cell. In 2, the form leaves a lasting rearrangement of the film.", "r²SCAN": 258.0, "LAK": 265.0, "HSE06": 275.0}, {"member": "In:Ga:Zn = 1:1:4, cooled at 10 K/ps", "note": "Over 8 values, with a standard error of about 31. In 3, the form is shallow in r²SCAN, and may ionise in a larger cell.", "r²SCAN": 216.0, "LAK": 223.0, "HSE06": 231.0}], "agreement": {"margin": 44.0, "all methods": {"on_each_member's_sign": {"agree": 4, "disagree": 0}, "on_each_pair's_order": {"agree": 0, "disagree": 0, "too_close_to_tell": 6}}, "LAK against r²SCAN": {"on_each_member's_sign": {"agree": 4, "disagree": 0}, "on_each_pair's_order": {"agree": 0, "disagree": 0, "too_close_to_tell": 6}, "mean_difference": 6.5, "mean_absolute_difference_as_percent_of_the_mean_size": 2.7, "mean_absolute_difference_in_changes_between_members_as_percent_of_their_mean_size": null}, "HSE06 against r²SCAN": {"on_each_member's_sign": {"agree": 4, "disagree": 0}, "on_each_pair's_order": {"agree": 0, "disagree": 0, "too_close_to_tell": 6}, "mean_difference": 16.2, "mean_absolute_difference_as_percent_of_the_mean_size": 6.7, "mean_absolute_difference_in_changes_between_members_as_percent_of_their_mean_size": null}}}, {"quantity": "the mean over a film of the size of ¹¹⁵In's C_Q at the most changed metal within 4 Å at charge +2, in MHz", "methods_and_checks": ["Plane-wave PAW DFT in VASP 6.6.1, with the potentials In_d, Ga_d_GW, Zn, O and H, at 450 eV, in a periodic amorphous cell of about 72 metal atoms, made self-consistent at the one k-point (¼, ¼, ¼). Each run begins with a rough one in PBEsol, which in a charged cell gives a BRMIX warning, as it starts from neutral atoms. Every run is a single point at a structure that r²SCAN relaxed in our DFT code, in a cell that a learned potential had quenched. A defect's structure is a minimum from a search about one site. It needn't be the lowest there, nor its charge the stable one. The cell has one defect for about 100 O, and a uniform background cancels any charge. Its O are matched to the perfect film's by the least movement, which also names any vacant site, and a distance from the defect is from the nearest of that site and its H. r²SCAN and LAK are meta-GGAs, and HSE06 is a screened hybrid. A quadrupole coupling, as NMR sees it, is C_Q = eQV_zz/h, where V_zz is the largest principal value in size of the electric field gradient at the nucleus, with the atoms at rest and no spin. η is that tensor's asymmetry, from 0 to 1, and near 1 the sign of C_Q means little. Q is 2.85783 for ²H, −25.58 for ¹⁷O, 772 for ¹¹⁵In, 107 for ⁷¹Ga and 122 for ⁶⁷Zn, in mb (Pyykkö, Mol. Phys. 116, 1328, 2018), the last good to 8%. The cores are frozen, so their polarisation is left out. The atoms described are any H, any hydroxyl's O, the nearest metal to any H on metal and, where electrons are trapped, the nearby metal or pair of metals whose spheres gain most s electrons in r²SCAN. Beside an H, those must also match the metals that hold the electrons in our DFT code. If that leaves no O or no metal, the most changed one is added, which is that within 4 Å whose 1s level the defect moves most, up or down. In, Ga and Zn count as bonded to O within 2.65, 2.35 and 2.5 Å, and to H within 2.45, 2.2 and 2.25, and H to O within 1.3. Against PySCF's r²SCAN with all electrons in 11 small molecules, the gradients at In, Ga and Zn were on average 10 to 12% too small with the usual potentials, and 2 to 4% with semicore ones, which free the next s and p shells. With either they were about 4% too small at O, and 3% too large at H. In four cells of amorphous InGaZnO₄, semicore potentials raised In's by 10%, Ga's by 9% and Zn's by 4%. No value here is corrected for that. In five defects' cells with the usual potentials, a cutoff of 600 eV or four k-points moved an element's in r²SCAN by under 1% on average. No larger cell was tried, and no second code has repeated a film. Against seven measured couplings of Zn, Ga and O in crystalline oxides and hydroxides, r²SCAN's median miss was 20%, which misses our bar of 15%, LAK's 20% and HSE06's 18%. r²SCAN's were 20 to 26% too small at three Ga, 43% at the one Zn, and up to 17% too large at three O. With semicore potentials, which we tried afterwards, its median miss was 18%. We found none at In or H, or in a film. Sites with no such form, which can be most of them, give no value. Two sites that lead to one form count once, and a quantity is over those that have it in all its methods. The methods share their atoms, so they can agree on a difference that is only the sample's scatter."], "members": [{"member": "In:Ga:Zn = 1:1:0, cooled at 10 K/ps", "note": "Over 27 values, with a standard error of about 14. In 8, the form leaves a lasting rearrangement of the film. In 7, the form lies over another that a wider search found at its site. In 1, the form relaxes to another structure in HSE06.", "r²SCAN": 243.0, "LAK": 240.0, "HSE06": 257.0}, {"member": "In:Ga:Zn = 1:1:1, cooled at 10 K/ps", "note": "Over 24 values, with a standard error of about 17. In 5, the form leaves a lasting rearrangement of the film. In 3, the form lies over another that a wider search found at its site.", "r²SCAN": 254.0, "LAK": 250.0, "HSE06": 270.0}, {"member": "In:Ga:Zn = 1:1:2, cooled at 30 K/ps", "note": "Over 7 values, with a standard error of about 28. In 5, the form leaves a lasting rearrangement of the film.", "r²SCAN": 298.0, "LAK": 293.0, "HSE06": 316.0}, {"member": "In:Ga:Zn = 1:1:4, cooled at 10 K/ps", "note": "Over 6 values, with a standard error of about 26. In 2, the form leaves a lasting rearrangement of the film.", "r²SCAN": 273.0, "LAK": 269.0, "HSE06": 288.0}], "agreement": {"margin": 40.0, "all methods": {"on_each_member's_sign": {"agree": 4, "disagree": 0}, "on_each_pair's_order": {"agree": 2, "disagree": 0, "too_close_to_tell": 4}}, "LAK against r²SCAN": {"on_each_member's_sign": {"agree": 4, "disagree": 0}, "on_each_pair's_order": {"agree": 2, "disagree": 0, "too_close_to_tell": 4}, "mean_difference": -4.0, "mean_absolute_difference_as_percent_of_the_mean_size": 1.5, "mean_absolute_difference_in_changes_between_members_as_percent_of_their_mean_size": null}, "HSE06 against r²SCAN": {"on_each_member's_sign": {"agree": 4, "disagree": 0}, "on_each_pair's_order": {"agree": 2, "disagree": 0, "too_close_to_tell": 4}, "mean_difference": 15.8, "mean_absolute_difference_as_percent_of_the_mean_size": 5.9, "mean_absolute_difference_in_changes_between_members_as_percent_of_their_mean_size": null}}}, {"quantity": "the mean over a film of the size of ¹⁷O's C_Q at the most changed O within 4 Å at charge +2, in MHz", "methods_and_checks": ["Plane-wave PAW DFT in VASP 6.6.1, with the potentials In_d, Ga_d_GW, Zn, O and H, at 450 eV, in a periodic amorphous cell of about 72 metal atoms, made self-consistent at the one k-point (¼, ¼, ¼). Each run begins with a rough one in PBEsol, which in a charged cell gives a BRMIX warning, as it starts from neutral atoms. Every run is a single point at a structure that r²SCAN relaxed in our DFT code, in a cell that a learned potential had quenched. A defect's structure is a minimum from a search about one site. It needn't be the lowest there, nor its charge the stable one. The cell has one defect for about 100 O, and a uniform background cancels any charge. Its O are matched to the perfect film's by the least movement, which also names any vacant site, and a distance from the defect is from the nearest of that site and its H. r²SCAN and LAK are meta-GGAs, and HSE06 is a screened hybrid. A quadrupole coupling, as NMR sees it, is C_Q = eQV_zz/h, where V_zz is the largest principal value in size of the electric field gradient at the nucleus, with the atoms at rest and no spin. η is that tensor's asymmetry, from 0 to 1, and near 1 the sign of C_Q means little. Q is 2.85783 for ²H, −25.58 for ¹⁷O, 772 for ¹¹⁵In, 107 for ⁷¹Ga and 122 for ⁶⁷Zn, in mb (Pyykkö, Mol. Phys. 116, 1328, 2018), the last good to 8%. The cores are frozen, so their polarisation is left out. The atoms described are any H, any hydroxyl's O, the nearest metal to any H on metal and, where electrons are trapped, the nearby metal or pair of metals whose spheres gain most s electrons in r²SCAN. Beside an H, those must also match the metals that hold the electrons in our DFT code. If that leaves no O or no metal, the most changed one is added, which is that within 4 Å whose 1s level the defect moves most, up or down. In, Ga and Zn count as bonded to O within 2.65, 2.35 and 2.5 Å, and to H within 2.45, 2.2 and 2.25, and H to O within 1.3. Against PySCF's r²SCAN with all electrons in 11 small molecules, the gradients at In, Ga and Zn were on average 10 to 12% too small with the usual potentials, and 2 to 4% with semicore ones, which free the next s and p shells. With either they were about 4% too small at O, and 3% too large at H. In four cells of amorphous InGaZnO₄, semicore potentials raised In's by 10%, Ga's by 9% and Zn's by 4%. No value here is corrected for that. In five defects' cells with the usual potentials, a cutoff of 600 eV or four k-points moved an element's in r²SCAN by under 1% on average. No larger cell was tried, and no second code has repeated a film. Against seven measured couplings of Zn, Ga and O in crystalline oxides and hydroxides, r²SCAN's median miss was 20%, which misses our bar of 15%, LAK's 20% and HSE06's 18%. r²SCAN's were 20 to 26% too small at three Ga, 43% at the one Zn, and up to 17% too large at three O. With semicore potentials, which we tried afterwards, its median miss was 18%. We found none at In or H, or in a film. Sites with no such form, which can be most of them, give no value. Two sites that lead to one form count once, and a quantity is over those that have it in all its methods. The methods share their atoms, so they can agree on a difference that is only the sample's scatter."], "members": [{"member": "In:Ga:Zn = 1:1:0, cooled at 10 K/ps", "note": "Over 38 values, with a standard error of about 0.25. In 12, the form leaves a lasting rearrangement of the film. In 12, the form lies over another that a wider search found at its site. In 1, the form relaxes to another structure in HSE06.", "r²SCAN": 3.98, "LAK": 3.72, "HSE06": 4.14}, {"member": "In:Ga:Zn = 1:1:1, cooled at 10 K/ps", "note": "Over 71 values, with a standard error of about 0.17. In 12, the form lies over another that a wider search found at its site. In 19, the form leaves a lasting rearrangement of the film.", "r²SCAN": 3.71, "LAK": 3.49, "HSE06": 3.86}, {"member": "In:Ga:Zn = 1:1:2, cooled at 30 K/ps", "note": "Over 35 values, with a standard error of about 0.22. In 18, the form leaves a lasting rearrangement of the film. In 1, the form relaxes to another structure in HSE06. In 6, the form lies over another that a wider search found at its site.", "r²SCAN": 3.37, "LAK": 3.17, "HSE06": 3.49}, {"member": "In:Ga:Zn = 1:1:4, cooled at 10 K/ps", "note": "Over 24 values, with a standard error of about 0.29. In 6, the form leaves a lasting rearrangement of the film. In 2, the form lies over another that a wider search found at its site.", "r²SCAN": 3.1, "LAK": 2.94, "HSE06": 3.21}], "agreement": {"margin": 0.41, "all methods": {"on_each_member's_sign": {"agree": 4, "disagree": 0}, "on_each_pair's_order": {"agree": 3, "disagree": 0, "too_close_to_tell": 3}}, "LAK against r²SCAN": {"on_each_member's_sign": {"agree": 4, "disagree": 0}, "on_each_pair's_order": {"agree": 3, "disagree": 0, "too_close_to_tell": 3}, "mean_difference": -0.21, "mean_absolute_difference_as_percent_of_the_mean_size": 5.9, "mean_absolute_difference_in_changes_between_members_as_percent_of_their_mean_size": 10.7}, "HSE06 against r²SCAN": {"on_each_member's_sign": {"agree": 4, "disagree": 0}, "on_each_pair's_order": {"agree": 3, "disagree": 0, "too_close_to_tell": 3}, "mean_difference": 0.135, "mean_absolute_difference_as_percent_of_the_mean_size": 3.8, "mean_absolute_difference_in_changes_between_members_as_percent_of_their_mean_size": 6.0}}}, {"quantity": "the mean over a film of the size of ¹⁷O's C_Q at the most changed O within 4 Å at charge 0, in MHz", "methods_and_checks": ["Plane-wave PAW DFT in VASP 6.6.1, with the potentials In_d, Ga_d_GW, Zn, O and H, at 450 eV, in a periodic amorphous cell of about 72 metal atoms, made self-consistent at the one k-point (¼, ¼, ¼). Each run begins with a rough one in PBEsol, which in a charged cell gives a BRMIX warning, as it starts from neutral atoms. Every run is a single point at a structure that r²SCAN relaxed in our DFT code, in a cell that a learned potential had quenched. A defect's structure is a minimum from a search about one site. It needn't be the lowest there, nor its charge the stable one. The cell has one defect for about 100 O, and a uniform background cancels any charge. Its O are matched to the perfect film's by the least movement, which also names any vacant site, and a distance from the defect is from the nearest of that site and its H. r²SCAN and LAK are meta-GGAs, and HSE06 is a screened hybrid. A quadrupole coupling, as NMR sees it, is C_Q = eQV_zz/h, where V_zz is the largest principal value in size of the electric field gradient at the nucleus, with the atoms at rest and no spin. η is that tensor's asymmetry, from 0 to 1, and near 1 the sign of C_Q means little. Q is 2.85783 for ²H, −25.58 for ¹⁷O, 772 for ¹¹⁵In, 107 for ⁷¹Ga and 122 for ⁶⁷Zn, in mb (Pyykkö, Mol. Phys. 116, 1328, 2018), the last good to 8%. The cores are frozen, so their polarisation is left out. The atoms described are any H, any hydroxyl's O, the nearest metal to any H on metal and, where electrons are trapped, the nearby metal or pair of metals whose spheres gain most s electrons in r²SCAN. Beside an H, those must also match the metals that hold the electrons in our DFT code. If that leaves no O or no metal, the most changed one is added, which is that within 4 Å whose 1s level the defect moves most, up or down. In, Ga and Zn count as bonded to O within 2.65, 2.35 and 2.5 Å, and to H within 2.45, 2.2 and 2.25, and H to O within 1.3. Against PySCF's r²SCAN with all electrons in 11 small molecules, the gradients at In, Ga and Zn were on average 10 to 12% too small with the usual potentials, and 2 to 4% with semicore ones, which free the next s and p shells. With either they were about 4% too small at O, and 3% too large at H. In four cells of amorphous InGaZnO₄, semicore potentials raised In's by 10%, Ga's by 9% and Zn's by 4%. No value here is corrected for that. In five defects' cells with the usual potentials, a cutoff of 600 eV or four k-points moved an element's in r²SCAN by under 1% on average. No larger cell was tried, and no second code has repeated a film. Against seven measured couplings of Zn, Ga and O in crystalline oxides and hydroxides, r²SCAN's median miss was 20%, which misses our bar of 15%, LAK's 20% and HSE06's 18%. r²SCAN's were 20 to 26% too small at three Ga, 43% at the one Zn, and up to 17% too large at three O. With semicore potentials, which we tried afterwards, its median miss was 18%. We found none at In or H, or in a film. Sites with no such form, which can be most of them, give no value. Two sites that lead to one form count once, and a quantity is over those that have it in all its methods. The methods share their atoms, so they can agree on a difference that is only the sample's scatter."], "members": [{"member": "In:Ga:Zn = 1:1:0, cooled at 10 K/ps", "note": "Over 32 values, with a standard error of about 0.25. In 1, the form is shallow in r²SCAN, and may ionise in a larger cell. In 4, the form leaves a lasting rearrangement of the film. In 1, the form relaxes to another structure in HSE06.", "r²SCAN": 4.55, "LAK": 4.25, "HSE06": 4.75}, {"member": "In:Ga:Zn = 1:1:1, cooled at 10 K/ps", "note": "Over 64 values, with a standard error of about 0.16. In 6, the form is shallow in r²SCAN, and may ionise in a larger cell. In 7, the form leaves a lasting rearrangement of the film.", "r²SCAN": 3.59, "LAK": 3.37, "HSE06": 3.73}, {"member": "In:Ga:Zn = 1:1:2, cooled at 30 K/ps", "note": "Over 32 values, with a standard error of about 0.23. In 6, the form leaves a lasting rearrangement of the film. In 1, the form relaxes to another structure in HSE06. In 1, the form is shallow in r²SCAN, and may ionise in a larger cell.", "r²SCAN": 3.18, "LAK": 2.98, "HSE06": 3.3}, {"member": "In:Ga:Zn = 1:1:4, cooled at 10 K/ps", "note": "Over 25 values, with a standard error of about 0.24. In 2, the form is shallow in r²SCAN, and may ionise in a larger cell. In 1, the form lies over another that a wider search found at its site. In 2, the form leaves a lasting rearrangement of the film.", "r²SCAN": 2.89, "LAK": 2.73, "HSE06": 2.99}], "agreement": {"margin": 0.35, "all methods": {"on_each_member's_sign": {"agree": 4, "disagree": 0}, "on_each_pair's_order": {"agree": 5, "disagree": 0, "too_close_to_tell": 1}}, "LAK against r²SCAN": {"on_each_member's_sign": {"agree": 4, "disagree": 0}, "on_each_pair's_order": {"agree": 5, "disagree": 0, "too_close_to_tell": 1}, "mean_difference": -0.22, "mean_absolute_difference_as_percent_of_the_mean_size": 6.2, "mean_absolute_difference_in_changes_between_members_as_percent_of_their_mean_size": 8.2}, "HSE06 against r²SCAN": {"on_each_member's_sign": {"agree": 4, "disagree": 0}, "on_each_pair's_order": {"agree": 5, "disagree": 0, "too_close_to_tell": 1}, "mean_difference": 0.14, "mean_absolute_difference_as_percent_of_the_mean_size": 3.9, "mean_absolute_difference_in_changes_between_members_as_percent_of_their_mean_size": 5.9}}}, {"quantity": "the mean over a film of the size of ⁷¹Ga's C_Q at a metal with a share of the trapped electrons at charge 0, in MHz", "methods_and_checks": ["Plane-wave PAW DFT in VASP 6.6.1, with the potentials In_d, Ga_d_GW, Zn, O and H, at 450 eV, in a periodic amorphous cell of about 72 metal atoms, made self-consistent at the one k-point (¼, ¼, ¼). Each run begins with a rough one in PBEsol, which in a charged cell gives a BRMIX warning, as it starts from neutral atoms. Every run is a single point at a structure that r²SCAN relaxed in our DFT code, in a cell that a learned potential had quenched. A defect's structure is a minimum from a search about one site. It needn't be the lowest there, nor its charge the stable one. The cell has one defect for about 100 O, and a uniform background cancels any charge. Its O are matched to the perfect film's by the least movement, which also names any vacant site, and a distance from the defect is from the nearest of that site and its H. r²SCAN and LAK are meta-GGAs, and HSE06 is a screened hybrid. A quadrupole coupling, as NMR sees it, is C_Q = eQV_zz/h, where V_zz is the largest principal value in size of the electric field gradient at the nucleus, with the atoms at rest and no spin. η is that tensor's asymmetry, from 0 to 1, and near 1 the sign of C_Q means little. Q is 2.85783 for ²H, −25.58 for ¹⁷O, 772 for ¹¹⁵In, 107 for ⁷¹Ga and 122 for ⁶⁷Zn, in mb (Pyykkö, Mol. Phys. 116, 1328, 2018), the last good to 8%. The cores are frozen, so their polarisation is left out. The atoms described are any H, any hydroxyl's O, the nearest metal to any H on metal and, where electrons are trapped, the nearby metal or pair of metals whose spheres gain most s electrons in r²SCAN. Beside an H, those must also match the metals that hold the electrons in our DFT code. If that leaves no O or no metal, the most changed one is added, which is that within 4 Å whose 1s level the defect moves most, up or down. In, Ga and Zn count as bonded to O within 2.65, 2.35 and 2.5 Å, and to H within 2.45, 2.2 and 2.25, and H to O within 1.3. Against PySCF's r²SCAN with all electrons in 11 small molecules, the gradients at In, Ga and Zn were on average 10 to 12% too small with the usual potentials, and 2 to 4% with semicore ones, which free the next s and p shells. With either they were about 4% too small at O, and 3% too large at H. In four cells of amorphous InGaZnO₄, semicore potentials raised In's by 10%, Ga's by 9% and Zn's by 4%. No value here is corrected for that. In five defects' cells with the usual potentials, a cutoff of 600 eV or four k-points moved an element's in r²SCAN by under 1% on average. No larger cell was tried, and no second code has repeated a film. Against seven measured couplings of Zn, Ga and O in crystalline oxides and hydroxides, r²SCAN's median miss was 20%, which misses our bar of 15%, LAK's 20% and HSE06's 18%. r²SCAN's were 20 to 26% too small at three Ga, 43% at the one Zn, and up to 17% too large at three O. With semicore potentials, which we tried afterwards, its median miss was 18%. We found none at In or H, or in a film. Sites with no such form, which can be most of them, give no value. Two sites that lead to one form count once, and a quantity is over those that have it in all its methods. The methods share their atoms, so they can agree on a difference that is only the sample's scatter."], "members": [{"member": "In:Ga:Zn = 1:1:0, cooled at 10 K/ps", "note": "Over 30 values, with a standard error of about 1.0. In 1, the form is shallow in r²SCAN, and may ionise in a larger cell. In 4, the form leaves a lasting rearrangement of the film. In 1, the form relaxes to another structure in HSE06.", "r²SCAN": 18.5, "LAK": 19.5, "HSE06": 19.3}, {"member": "In:Ga:Zn = 1:1:1, cooled at 10 K/ps", "note": "Over 36 values, with a standard error of about 1.1. In 5, the form leaves a lasting rearrangement of the film. In 3, the form is shallow in r²SCAN, and may ionise in a larger cell.", "r²SCAN": 18.0, "LAK": 19.0, "HSE06": 18.9}, {"member": "In:Ga:Zn = 1:1:2, cooled at 30 K/ps", "note": "Over 22 values, with a standard error of about 2.1. In 5, the form leaves a lasting rearrangement of the film.", "r²SCAN": 18.6, "LAK": 19.5, "HSE06": 19.6}, {"member": "In:Ga:Zn = 1:1:4, cooled at 10 K/ps", "note": "Over 12 values, with a standard error of about 2.1. In 3, the form leaves a lasting rearrangement of the film.", "r²SCAN": 16.6, "LAK": 17.6, "HSE06": 17.4}], "agreement": {"margin": 3.0, "all methods": {"on_each_member's_sign": {"agree": 4, "disagree": 0}, "on_each_pair's_order": {"agree": 0, "disagree": 0, "too_close_to_tell": 6}}, "LAK against r²SCAN": {"on_each_member's_sign": {"agree": 4, "disagree": 0}, "on_each_pair's_order": {"agree": 0, "disagree": 0, "too_close_to_tell": 6}, "mean_difference": 0.975, "mean_absolute_difference_as_percent_of_the_mean_size": 5.4, "mean_absolute_difference_in_changes_between_members_as_percent_of_their_mean_size": null}, "HSE06 against r²SCAN": {"on_each_member's_sign": {"agree": 4, "disagree": 0}, "on_each_pair's_order": {"agree": 0, "disagree": 0, "too_close_to_tell": 6}, "mean_difference": 0.875, "mean_absolute_difference_as_percent_of_the_mean_size": 4.9, "mean_absolute_difference_in_changes_between_members_as_percent_of_their_mean_size": null}}}, {"quantity": "the mean over a film of the size of ⁷¹Ga's C_Q at the most changed metal within 4 Å at charge +2, in MHz", "methods_and_checks": ["Plane-wave PAW DFT in VASP 6.6.1, with the potentials In_d, Ga_d_GW, Zn, O and H, at 450 eV, in a periodic amorphous cell of about 72 metal atoms, made self-consistent at the one k-point (¼, ¼, ¼). Each run begins with a rough one in PBEsol, which in a charged cell gives a BRMIX warning, as it starts from neutral atoms. Every run is a single point at a structure that r²SCAN relaxed in our DFT code, in a cell that a learned potential had quenched. A defect's structure is a minimum from a search about one site. It needn't be the lowest there, nor its charge the stable one. The cell has one defect for about 100 O, and a uniform background cancels any charge. Its O are matched to the perfect film's by the least movement, which also names any vacant site, and a distance from the defect is from the nearest of that site and its H. r²SCAN and LAK are meta-GGAs, and HSE06 is a screened hybrid. A quadrupole coupling, as NMR sees it, is C_Q = eQV_zz/h, where V_zz is the largest principal value in size of the electric field gradient at the nucleus, with the atoms at rest and no spin. η is that tensor's asymmetry, from 0 to 1, and near 1 the sign of C_Q means little. Q is 2.85783 for ²H, −25.58 for ¹⁷O, 772 for ¹¹⁵In, 107 for ⁷¹Ga and 122 for ⁶⁷Zn, in mb (Pyykkö, Mol. Phys. 116, 1328, 2018), the last good to 8%. The cores are frozen, so their polarisation is left out. The atoms described are any H, any hydroxyl's O, the nearest metal to any H on metal and, where electrons are trapped, the nearby metal or pair of metals whose spheres gain most s electrons in r²SCAN. Beside an H, those must also match the metals that hold the electrons in our DFT code. If that leaves no O or no metal, the most changed one is added, which is that within 4 Å whose 1s level the defect moves most, up or down. In, Ga and Zn count as bonded to O within 2.65, 2.35 and 2.5 Å, and to H within 2.45, 2.2 and 2.25, and H to O within 1.3. Against PySCF's r²SCAN with all electrons in 11 small molecules, the gradients at In, Ga and Zn were on average 10 to 12% too small with the usual potentials, and 2 to 4% with semicore ones, which free the next s and p shells. With either they were about 4% too small at O, and 3% too large at H. In four cells of amorphous InGaZnO₄, semicore potentials raised In's by 10%, Ga's by 9% and Zn's by 4%. No value here is corrected for that. In five defects' cells with the usual potentials, a cutoff of 600 eV or four k-points moved an element's in r²SCAN by under 1% on average. No larger cell was tried, and no second code has repeated a film. Against seven measured couplings of Zn, Ga and O in crystalline oxides and hydroxides, r²SCAN's median miss was 20%, which misses our bar of 15%, LAK's 20% and HSE06's 18%. r²SCAN's were 20 to 26% too small at three Ga, 43% at the one Zn, and up to 17% too large at three O. With semicore potentials, which we tried afterwards, its median miss was 18%. We found none at In or H, or in a film. Sites with no such form, which can be most of them, give no value. Two sites that lead to one form count once, and a quantity is over those that have it in all its methods. The methods share their atoms, so they can agree on a difference that is only the sample's scatter."], "members": [{"member": "In:Ga:Zn = 1:1:0, cooled at 10 K/ps", "note": "Over 11 values, with a standard error of about 2.9. In 4, the form leaves a lasting rearrangement of the film. In 5, the form lies over another that a wider search found at its site.", "r²SCAN": 21.6, "LAK": 21.6, "HSE06": 22.3}, {"member": "In:Ga:Zn = 1:1:1, cooled at 10 K/ps", "note": "Over 11 values, with a standard error of about 6.5. In 5, the form leaves a lasting rearrangement of the film. In 1, the form lies over another that a wider search found at its site.", "r²SCAN": 31.6, "LAK": 31.6, "HSE06": 32.8}, {"member": "In:Ga:Zn = 1:1:2, cooled at 30 K/ps", "note": "Over 6 values, with a standard error of about 5.7. In 5, the form leaves a lasting rearrangement of the film. In 1, the form relaxes to another structure in HSE06. In 1, the form lies over another that a wider search found at its site.", "r²SCAN": 35.9, "LAK": 36.0, "HSE06": 37.2}], "agreement": {"margin": 9.2, "all methods": {"on_each_member's_sign": {"agree": 3, "disagree": 0}, "on_each_pair's_order": {"agree": 2, "disagree": 0, "too_close_to_tell": 1}}, "LAK against r²SCAN": {"on_each_member's_sign": {"agree": 3, "disagree": 0}, "on_each_pair's_order": {"agree": 2, "disagree": 0, "too_close_to_tell": 1}, "mean_difference": 0.0333, "mean_absolute_difference_as_percent_of_the_mean_size": 0.1, "mean_absolute_difference_in_changes_between_members_as_percent_of_their_mean_size": 0.7}, "HSE06 against r²SCAN": {"on_each_member's_sign": {"agree": 3, "disagree": 0}, "on_each_pair's_order": {"agree": 2, "disagree": 0, "too_close_to_tell": 1}, "mean_difference": 1.07, "mean_absolute_difference_as_percent_of_the_mean_size": 3.6, "mean_absolute_difference_in_changes_between_members_as_percent_of_their_mean_size": 4.2}}}, {"quantity": "the mean over a film of the size of ⁶⁷Zn's C_Q at a metal with a share of the trapped electrons at charge 0, in MHz", "methods_and_checks": ["Plane-wave PAW DFT in VASP 6.6.1, with the potentials In_d, Ga_d_GW, Zn, O and H, at 450 eV, in a periodic amorphous cell of about 72 metal atoms, made self-consistent at the one k-point (¼, ¼, ¼). Each run begins with a rough one in PBEsol, which in a charged cell gives a BRMIX warning, as it starts from neutral atoms. Every run is a single point at a structure that r²SCAN relaxed in our DFT code, in a cell that a learned potential had quenched. A defect's structure is a minimum from a search about one site. It needn't be the lowest there, nor its charge the stable one. The cell has one defect for about 100 O, and a uniform background cancels any charge. Its O are matched to the perfect film's by the least movement, which also names any vacant site, and a distance from the defect is from the nearest of that site and its H. r²SCAN and LAK are meta-GGAs, and HSE06 is a screened hybrid. A quadrupole coupling, as NMR sees it, is C_Q = eQV_zz/h, where V_zz is the largest principal value in size of the electric field gradient at the nucleus, with the atoms at rest and no spin. η is that tensor's asymmetry, from 0 to 1, and near 1 the sign of C_Q means little. Q is 2.85783 for ²H, −25.58 for ¹⁷O, 772 for ¹¹⁵In, 107 for ⁷¹Ga and 122 for ⁶⁷Zn, in mb (Pyykkö, Mol. Phys. 116, 1328, 2018), the last good to 8%. The cores are frozen, so their polarisation is left out. The atoms described are any H, any hydroxyl's O, the nearest metal to any H on metal and, where electrons are trapped, the nearby metal or pair of metals whose spheres gain most s electrons in r²SCAN. Beside an H, those must also match the metals that hold the electrons in our DFT code. If that leaves no O or no metal, the most changed one is added, which is that within 4 Å whose 1s level the defect moves most, up or down. In, Ga and Zn count as bonded to O within 2.65, 2.35 and 2.5 Å, and to H within 2.45, 2.2 and 2.25, and H to O within 1.3. Against PySCF's r²SCAN with all electrons in 11 small molecules, the gradients at In, Ga and Zn were on average 10 to 12% too small with the usual potentials, and 2 to 4% with semicore ones, which free the next s and p shells. With either they were about 4% too small at O, and 3% too large at H. In four cells of amorphous InGaZnO₄, semicore potentials raised In's by 10%, Ga's by 9% and Zn's by 4%. No value here is corrected for that. In five defects' cells with the usual potentials, a cutoff of 600 eV or four k-points moved an element's in r²SCAN by under 1% on average. No larger cell was tried, and no second code has repeated a film. Against seven measured couplings of Zn, Ga and O in crystalline oxides and hydroxides, r²SCAN's median miss was 20%, which misses our bar of 15%, LAK's 20% and HSE06's 18%. r²SCAN's were 20 to 26% too small at three Ga, 43% at the one Zn, and up to 17% too large at three O. With semicore potentials, which we tried afterwards, its median miss was 18%. We found none at In or H, or in a film. Sites with no such form, which can be most of them, give no value. Two sites that lead to one form count once, and a quantity is over those that have it in all its methods. The methods share their atoms, so they can agree on a difference that is only the sample's scatter."], "members": [{"member": "In:Ga:Zn = 1:1:1, cooled at 10 K/ps", "note": "Over 22 values, with a standard error of about 1.9. In 2, the form is shallow in r²SCAN, and may ionise in a larger cell. In 6, the form leaves a lasting rearrangement of the film.", "r²SCAN": 20.1, "LAK": 20.7, "HSE06": 20.9}, {"member": "In:Ga:Zn = 1:1:2, cooled at 30 K/ps", "note": "Over 10 values, with a standard error of about 3.4. In 4, the form leaves a lasting rearrangement of the film. In 1, the form is shallow in r²SCAN, and may ionise in a larger cell.", "r²SCAN": 19.0, "LAK": 19.6, "HSE06": 19.8}, {"member": "In:Ga:Zn = 1:1:4, cooled at 10 K/ps", "note": "Over 21 values, with a standard error of about 1.9. In 2, the form lies over another that a wider search found at its site.", "r²SCAN": 18.6, "LAK": 19.2, "HSE06": 19.4}], "agreement": {"margin": 4.8, "all methods": {"on_each_member's_sign": {"agree": 3, "disagree": 0}, "on_each_pair's_order": {"agree": 0, "disagree": 0, "too_close_to_tell": 3}}, "LAK against r²SCAN": {"on_each_member's_sign": {"agree": 3, "disagree": 0}, "on_each_pair's_order": {"agree": 0, "disagree": 0, "too_close_to_tell": 3}, "mean_difference": 0.6, "mean_absolute_difference_as_percent_of_the_mean_size": 3.1, "mean_absolute_difference_in_changes_between_members_as_percent_of_their_mean_size": null}, "HSE06 against r²SCAN": {"on_each_member's_sign": {"agree": 3, "disagree": 0}, "on_each_pair's_order": {"agree": 0, "disagree": 0, "too_close_to_tell": 3}, "mean_difference": 0.8, "mean_absolute_difference_as_percent_of_the_mean_size": 4.2, "mean_absolute_difference_in_changes_between_members_as_percent_of_their_mean_size": null}}}, {"quantity": "the mean over a film of the size of ⁶⁷Zn's C_Q at the most changed metal within 4 Å at charge +2, in MHz", "methods_and_checks": ["Plane-wave PAW DFT in VASP 6.6.1, with the potentials In_d, Ga_d_GW, Zn, O and H, at 450 eV, in a periodic amorphous cell of about 72 metal atoms, made self-consistent at the one k-point (¼, ¼, ¼). Each run begins with a rough one in PBEsol, which in a charged cell gives a BRMIX warning, as it starts from neutral atoms. Every run is a single point at a structure that r²SCAN relaxed in our DFT code, in a cell that a learned potential had quenched. A defect's structure is a minimum from a search about one site. It needn't be the lowest there, nor its charge the stable one. The cell has one defect for about 100 O, and a uniform background cancels any charge. Its O are matched to the perfect film's by the least movement, which also names any vacant site, and a distance from the defect is from the nearest of that site and its H. r²SCAN and LAK are meta-GGAs, and HSE06 is a screened hybrid. A quadrupole coupling, as NMR sees it, is C_Q = eQV_zz/h, where V_zz is the largest principal value in size of the electric field gradient at the nucleus, with the atoms at rest and no spin. η is that tensor's asymmetry, from 0 to 1, and near 1 the sign of C_Q means little. Q is 2.85783 for ²H, −25.58 for ¹⁷O, 772 for ¹¹⁵In, 107 for ⁷¹Ga and 122 for ⁶⁷Zn, in mb (Pyykkö, Mol. Phys. 116, 1328, 2018), the last good to 8%. The cores are frozen, so their polarisation is left out. The atoms described are any H, any hydroxyl's O, the nearest metal to any H on metal and, where electrons are trapped, the nearby metal or pair of metals whose spheres gain most s electrons in r²SCAN. Beside an H, those must also match the metals that hold the electrons in our DFT code. If that leaves no O or no metal, the most changed one is added, which is that within 4 Å whose 1s level the defect moves most, up or down. In, Ga and Zn count as bonded to O within 2.65, 2.35 and 2.5 Å, and to H within 2.45, 2.2 and 2.25, and H to O within 1.3. Against PySCF's r²SCAN with all electrons in 11 small molecules, the gradients at In, Ga and Zn were on average 10 to 12% too small with the usual potentials, and 2 to 4% with semicore ones, which free the next s and p shells. With either they were about 4% too small at O, and 3% too large at H. In four cells of amorphous InGaZnO₄, semicore potentials raised In's by 10%, Ga's by 9% and Zn's by 4%. No value here is corrected for that. In five defects' cells with the usual potentials, a cutoff of 600 eV or four k-points moved an element's in r²SCAN by under 1% on average. No larger cell was tried, and no second code has repeated a film. Against seven measured couplings of Zn, Ga and O in crystalline oxides and hydroxides, r²SCAN's median miss was 20%, which misses our bar of 15%, LAK's 20% and HSE06's 18%. r²SCAN's were 20 to 26% too small at three Ga, 43% at the one Zn, and up to 17% too large at three O. With semicore potentials, which we tried afterwards, its median miss was 18%. We found none at In or H, or in a film. Sites with no such form, which can be most of them, give no value. Two sites that lead to one form count once, and a quantity is over those that have it in all its methods. The methods share their atoms, so they can agree on a difference that is only the sample's scatter."], "members": [{"member": "In:Ga:Zn = 1:1:1, cooled at 10 K/ps", "note": "Over 36 values, with a standard error of about 2.4. In 8, the form lies over another that a wider search found at its site. In 9, the form leaves a lasting rearrangement of the film.", "r²SCAN": 35.9, "LAK": 36.5, "HSE06": 36.5}, {"member": "In:Ga:Zn = 1:1:2, cooled at 30 K/ps", "note": "Over 22 values, with a standard error of about 2.3. In 8, the form leaves a lasting rearrangement of the film. In 5, the form lies over another that a wider search found at its site.", "r²SCAN": 48.3, "LAK": 49.0, "HSE06": 49.0}, {"member": "In:Ga:Zn = 1:1:4, cooled at 10 K/ps", "note": "Over 17 values, with a standard error of about 2.6. In 3, the form leaves a lasting rearrangement of the film. In 2, the form lies over another that a wider search found at its site.", "r²SCAN": 46.2, "LAK": 47.0, "HSE06": 47.0}], "agreement": {"margin": 3.6, "all methods": {"on_each_member's_sign": {"agree": 3, "disagree": 0}, "on_each_pair's_order": {"agree": 2, "disagree": 0, "too_close_to_tell": 1}}, "LAK against r²SCAN": {"on_each_member's_sign": {"agree": 3, "disagree": 0}, "on_each_pair's_order": {"agree": 2, "disagree": 0, "too_close_to_tell": 1}, "mean_difference": 0.7, "mean_absolute_difference_as_percent_of_the_mean_size": 1.6, "mean_absolute_difference_in_changes_between_members_as_percent_of_their_mean_size": 1.6}, "HSE06 against r²SCAN": {"on_each_member's_sign": {"agree": 3, "disagree": 0}, "on_each_pair's_order": {"agree": 2, "disagree": 0, "too_close_to_tell": 1}, "mean_difference": 0.7, "mean_absolute_difference_as_percent_of_the_mean_size": 1.6, "mean_absolute_difference_in_changes_between_members_as_percent_of_their_mean_size": 1.6}}}]}